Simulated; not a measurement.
{"formula": "ScNi2Cu", "space_group": "P4/mmm", "property": "orbital make-up of the electronic states", "method": {"name": "r²SCAN, with Löwdin's projections of the states", "program": "our DFT code", "known_error": "In our tests on 61 crystals, our DFT code and VASP agreed within 0.05 eV on a centre and 1 point on a share nine times in ten, but another choice of orbitals often changes a share by 10 to 60% of itself, and typically moves a centre by 0.1 eV, or by 0.3 for an early metal's d and 0.7 for a metal's p."}, "notes": ["Our DFT code projects the states on free atoms' orbitals, made orthogonal by Löwdin's method, and our own script averages over energy, so counts and shares are approximate.", "A shell's centre is the mean energy of the middle 80% of its filled states, over all its element's atoms, and its marks are the means around their 10% and 90% points. Its count includes its share of the bonds, so a formally empty shell has one too.", "Energies are from the Fermi level, and states are counted down to −12 eV, or −17 for Sc 3d. A shell may have gaps between its marks, so its centre is a mean and needn't be a level. Weight in a distant band can pull a mark far out, and the centre too.", "Densities of states are of both spins, and are converged to about 5%, except beside narrow peaks and in dips. Those at the Fermi level are averaged over about 0.1 eV, so beside a steep edge they take in its tail.", "The d shell of Sc is wide enough to take in part of the neighbours' states, so its weight in the filled states and at the Fermi level can be too high."], "caution": "Some of these results are doubtful; see the notes after them.", "values": {"filled_shells": {"Sc 3d": {"electrons_per_atom": 2.1, "centre_eV": -3.28, "lower_mark_eV": -5.2, "upper_mark_eV": -1.4}, "Ni 3d": {"electrons_per_atom": 8.9, "centre_eV": -2.43, "lower_mark_eV": -4.0, "upper_mark_eV": -1.5}, "Cu 3d": {"electrons_per_atom": 9.7, "centre_eV": -3.94, "lower_mark_eV": -4.8, "upper_mark_eV": -2.4}}, "states_at_the_fermi_level_per_eV_per_atom": 0.29, "mean_states_per_eV_per_atom_in_ranges_from_the_fermi_level": {"−1.5 to 0 eV": 0.5, "−0.3 to 0 eV": 0.1, "0 to 0.3 eV": 0.73, "0 to 1.5 eV": 0.93}, "shares_at_the_fermi_level_percent": {"Ni 3d": 28, "Sc 3d": 10, "Cu 3d": 9, "the rest": 54}, "states_at_the_fermi_level_per_eV_per_atom_of_its_element": {"Sc 3d": 0.11, "Ni 3d": 0.16, "Cu 3d": 0.1}}, "structure": {"cell": {"a": 3.796, "c": 3.537}, "sites": [["Sc", "1a", 0, 0, 0], ["Ni", "2e", 0, 0.5, 0.5], ["Cu", "1c", 0.5, 0.5, 0]], "relaxed_in": "r²SCAN", "starting_structure": "a calculated one from the Alexandria database"}, "ground_state": {"method": "r²SCAN", "program": "our DFT code", "energy_above_hull_meV_per_atom": 50, "magnetic_order": "none"}, "notes_on_the_results": {"notes": ["Within 1.5 eV of the Fermi level the density of states, per eV and atom and averaged over about 0.1 eV, is highest (2.26) at −1.45 eV. Within 1.5 eV of the Fermi level it is lowest (0.058) at −0.35 eV.", "The rest of the states lies in shells that aren't named, such as most elements' outer s, or in no orbital, as between the atoms. At the Fermi level it is so large that the named shells are a poor description. Most metals' empty p shells aren't projected on, so their neighbours' counts and shares take in part of that weight."]}, "run_times": {"this_property": ["Our DFT code, r²SCAN single point with density of states (4 atoms, 810 k-points, 5,491-point k-mesh for the density of states): 15 s on 4 vCPUs (AMD EPYC)."]}}